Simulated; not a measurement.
{"formula": "InGa2I3", "space_group": "I4/mmm", "property": "orbital make-up of the electronic states", "method": {"name": "r²SCAN+rVV10, with Löwdin's projections of the states", "program": "our DFT code", "known_error": "In our tests on 61 crystals, our DFT code and VASP agreed within 0.05 eV on a centre and 1 point on a share nine times in ten, but another choice of orbitals often changes a share by 10 to 60% of itself, and typically moves a centre by 0.1 eV, or by 0.3 for an early metal's d and 0.7 for a metal's p."}, "notes": ["Our DFT code projects the states on free atoms' orbitals, made orthogonal by Löwdin's method, and our own script averages over energy, so counts and shares are approximate.", "A shell's centre is the mean energy of the middle 80% of its filled states, over all its element's atoms, and its marks are the means around their 10% and 90% points. Its count includes its share of the bonds, so a formally empty shell has one too.", "Energies are from the valence-band top, and states are counted down to −17 eV. A shell may have gaps between its marks, so its centre is a mean and needn't be a level. Weight in a distant band can pull a mark far out, and the centre too.", "The shares of the highest filled and the lowest empty state are means over any states that are degenerate with them. Those within 0.3 eV can differ, since a flatter band nearby can outweigh that state.", "The rest of the states lies in shells that aren't named, such as most elements' outer s, or in no orbital, as between the atoms.", "These states are calculated without spin–orbit coupling, which would split I 5p and In 5p.", "The remaining notes are on the crystal's structure and ground state.", "The gap of a halide in r²SCAN+rVV10 is typically 25 to 35% too narrow, by our tests."], "structure": {"cell": {"a": 4.7, "c": 19.891}, "sites": [["In", "2a", 0, 0, 0], ["Ga", "4e", 0, 0, 0.3316], ["I", "2b", 0, 0, 0.5], ["I", "4e", 0, 0, 0.1724]], "relaxed_in": "r²SCAN+rVV10", "starting_structure": "a calculated one from the Alexandria database"}, "values": {"filled_shells": {"In 5s": {"electrons_per_atom": 1.9, "centre_eV": -3.49, "lower_mark_eV": -5.8, "upper_mark_eV": -0.7}, "In 5p": {"electrons_per_atom": 1.1, "centre_eV": null, "lower_mark_eV": null, "upper_mark_eV": -1.5}, "Ga 4s": {"electrons_per_atom": 2.0, "centre_eV": -4.59, "lower_mark_eV": -6.2, "upper_mark_eV": -1.4}, "Ga 4p": {"electrons_per_atom": 1.1, "centre_eV": null, "lower_mark_eV": null, "upper_mark_eV": -2.0}, "I 5p": {"electrons_per_atom": 5.1, "centre_eV": -3.2, "lower_mark_eV": -5.4, "upper_mark_eV": -1.5}}, "shares_within_0.3_eV_of_the_valence_band_top_percent": {"I 5p": 44, "In 5s": 42, "Ga 4p": 4, "In 5p": 4, "Ga 4s": 4, "the rest": 2}, "shares_within_0.3_eV_of_the_conduction_band_bottom_percent": {"Ga 4p": 61, "In 5p": 18, "I 5p": 3, "Ga 4s": 1, "the rest": 17}, "shares_of_the_highest_filled_state_percent": {"I 5p": 47, "In 5s": 44, "Ga 4s": 5, "Ga 4p": 3, "the rest": 1}, "shares_of_the_lowest_empty_state_percent": {"Ga 4p": 57, "In 5p": 24, "the rest": 19}}, "ground_state": {"method": "r²SCAN+rVV10", "program": "our DFT code", "energy_above_hull_meV_per_atom": 127, "magnetic_order": "none"}, "notes_on_the_results": {"notes": ["Part of In 5p lies far down, among the s bands, which pull its lower mark down to −13.3 eV, and can pull its centre too, which comes out at −4.76 eV, so neither is given as a value.", "Part of Ga 4p lies far down, among the s bands, which pull its lower mark down to −13.3 eV, and can pull its centre too, which comes out at −4.55 eV, so neither is given as a value."]}, "run_times": {"this_property": ["Our DFT code, r²SCAN+rVV10 single point with density of states (6 atoms, 6×6×6 k-mesh, 12×12×12 k-mesh for the density of states): 36 s on 16 vCPUs (Intel Xeon)."]}}